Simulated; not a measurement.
{"formula": "BaFeCoAs2", "space_group": "I-4m2", "property": "plasma frequency and Fermi velocity", "method": {"name": "r²SCAN", "program": "The DFT code and BoltzTraP2 26.3.1", "known_error": "In our tests on 28 metals, its plasma frequencies missed the measured ones by 13% in the median and were mostly too high, most of all in the magnets Fe and FeSn, at 1.7 and 2.6 times the measured."}, "notes": ["BoltzTraP2 interpolated the bands from 184 irreducible k-points. The sums over the Fermi surface are at 300 K, without spin–orbit coupling, averaged over magnetic domains. The plasma frequency is Drude's, unscreened. All electrons are taken to have one mean free path λ, which isn't calculated. Correlations that make electrons heavier are left out.", "These are the figures of the magnetic order that is given, and can change much with that order.", "The remaining notes are on the crystal's structure and ground state.", "r²SCAN puts the magnetic metals Cr, Fe and Co too low in energy beside many of their compounds, so one that has been made can seem unstable, most of all where that element is among its competing phases.", "r²SCAN can give a metal moments that are too large, or that the real one lacks, and can choose the wrong order."], "caution": "The crystal's structure or ground state is in some doubt; see the notes after the results.", "structure": {"cell": {"a": 3.998, "c": 12.99}, "sites": [["Ba", "2a", 0, 0, 0], ["Fe", "2c", 0, 0.5, 0.25], ["Co", "2d", 0, 0.5, 0.75], ["As", "4e", 0, 0, 0.3522]], "relaxed_in": "r²SCAN", "starting_structure": "a calculated one from the Alexandria database"}, "values": {"plasma_frequency_eV": 1.55, "rms_fermi_velocity_1e5_m_per_s": 2.26, "resistivity_times_mean_free_path_1e-16_ohm_m2": 49.5, "lowest_plasma_frequency_eV": 1.52, "highest_plasma_frequency_eV": 1.59, "resistivity_times_mean_free_path_along_best_axis_1e-16_ohm_m2": 46.9, "resistivity_times_mean_free_path_along_worst_axis_1e-16_ohm_m2": 55.7}, "ground_state": {"method": "r²SCAN", "program": "dft", "energy_above_hull_meV_per_atom": 48, "magnetic_order": "antiferromagnetic"}, "notes_on_the_results": {"notes": ["The plasma frequency is 1.52 eV in the ab plane and 1.59 along c, with a root mean square of 1.55. On their own k-mesh, these sums have 0.37 states per eV and atom at the Fermi level.", "The resistivity times λ is 46.9 × 10⁻¹⁶ Ω m² in the ab plane and 55.7 along c, with a harmonic mean of 49.5.", "The remaining notes are on the crystal's structure and ground state.", "In its magnetic order, a distortion strains the crystal by up to 1.2%, which is averaged out in the structure that is given."]}, "run_times": {"this_property": ["r²SCAN single point with band energies, 3 runs (10 atoms, 512 k-points, spin-polarised): from 34 s (bands at 80 k-points) to 1.7 min (bands at 320 k-points) on 16 vCPUs, summing to 3.0 min.", "BoltzTraP2, band interpolation and Boltzmann transport, 2 runs (10 atoms, 8 bands): 3 s (80 irreducible k-points) and 3 s (184 irreducible k-points) on 4 vCPUs (AMD EPYC).", "Together these used 49 vCPU-minutes."]}}